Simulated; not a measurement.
{"formula": "Ba2PdTeO6", "space_group": "C2/m", "property": "altermagnetism and spin splitting", "method": {"name": "r²SCAN", "program": "dft", "known_error": "Its classing of a given order agreed with a second analysis for all 137 antiferromagnets in our tests, so it is as sure as the calculated order and structure."}, "notes": ["These values belong to the calculated collinear order, which may well not be the real one, and another order would have others.", "The values leave out spin–orbit coupling.", "The remaining notes are on the crystal's structure and ground state.", "r²SCAN can choose the wrong magnetic order, or give one to a crystal that really has none."], "caution": "The crystal's structure or ground state is in some doubt; see the notes after the results.", "values": {"is_altermagnet": false, "largest_spin_moment_within_a_sphere_μB": 1.21}, "structure": {"cell": {"a": 10.289, "b": 5.895, "c": 10.599, "beta": 111.39}, "sites": [["Ba", "4i", 0.1272, 0, 0.3828], ["Ba", "4i", 0.2729, 0, 0.8452], ["Pd", "4i", 0.4143, 0, 0.214], ["Te", "2a", 0, 0, 0], ["Te", "2d", 0, 0.5, 0.5], ["O", "4i", 0.2023, 0, 0.0623], ["O", "4i", 0.3803, 0, 0.6043], ["O", "8j", 0.0088, 0.2274, 0.135], ["O", "8j", 0.1148, 0.2702, 0.6219]], "relaxed_in": "r²SCAN", "starting_structure": "a calculated one from the Alexandria database"}, "ground_state": {"method": "r²SCAN", "program": "dft", "energy_above_hull_meV_per_atom": 62, "magnetic_order": "antiferromagnetic"}, "notes_on_the_results": {"notes": ["In the calculated order, spins are opposed in 2/3 of the Pd–Pd pairs at 5.43 Å and in none at 5.66 Å. The real crystal's pattern can be another.", "It isn't an altermagnet, since a translation takes one spin's atoms to the other's, which makes the two spins' bands the same at every k-point. None of the orders that were searched is one.", "The remaining notes are on the crystal's structure and ground state.", "The crystal's relaxation began in space group R-3m with 20 atoms in the primitive cell, and didn't keep that symmetry.", "Without a U, the gap in r²SCAN of a compound with moments on an open d shell can be several times too narrow."]}}